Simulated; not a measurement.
{"material": "amorphous SiO₂/largely crystalline HfO₂ with an oxide layer of 50% La and 50% Y", "family": "dipole layers between amorphous silica and largely crystalline hafnia", "design": {"dopant": "Y", "codopant": "La", "share": 50}, "added_cations_1e14_per_cm2": {"La": 3.63, "Y": 3.63}, "method": "Learned potentials made this structure. NEP89 quenched the two films, and PET-MAD relaxed them, and then, with every mass set to 25 u, melted the middle of the stack at 5000 K, held it at 3200 K for 4.5 ps, cooled it to 1400 K in 9 ps and then to 100 K, and relaxed it. r²SCAN at 500 eV (PAW, Γ point, dipole correction) then relaxed it for up to 12 steps, towards 0.12 eV/Å. Atoms tagged 0 stayed where the potentials put them, and those tagged 2 moved as one body. The undoped stacks' and crystalline oxides' values were calculated beforehand in the DFT code, with the same PAW files. A threshold shift is the vacuum step of a blank, which is the same stack with a layer of HfO₂, less this stack's.", "check_against_measurements": "This method missed its check: for six elements, differences between mean shifts were 0.32 V off, where 0.25 was allowed and predicting no change gives 0.44. That supports a large change's direction, and not its size. The other quantities are unchecked. Measured with Y alone, in other stacks: −0.14 V for 0.1 nm of its oxide, and −0.22 V for 0.7 nm (Zheng et al., IEEE Transactions on Electron Devices, 2022).", "limits": "There is no silicon channel, gate metal or fixed charge, and the layer was put at the interface by hand. The potentials have no explicit long-range electrostatics. PET-MAD's energies favour large dipoles more than r²SCAN's do, so it probably exaggerates differences between layers. The slab's free faces can set its gap. The melt's height is fixed by an assumed volume for each oxide, which the added thickness mostly repeats.", "note": "This is one small glass. Its step scatters from glass to glass by 0.6 to 1.2 V, depending on the layer, so only the mean of many is a prediction. A state's shares are as the DFT code divides it among the atoms, and another division would give other shares.", "zero_of_the_shifts": "The blank only adds HfO₂ to HfO₂, which should shift nothing, yet its vacuum step lies 0.26 ± 0.05 V from that of the stack with no layer, for an unknown cause. So the zero of these shifts is unsure by about that much, and those from the blank were mostly more negative than the measured ones.", "threshold_shift_of_all_cells_V": {"mean": -0.47, "standard_error": 0.073, "cells": 127, "mean_from_the_stack_with_no_layer": -0.209}, "r2SCAN": {"vacuum_step_hafnia_less_silica_eV": -0.22, "slab_gap_eV": 3.946, "highest_filled_state_shares": {"O": 0.94, "Si": 0.0, "Hf": 0.04, "La": 0.01, "Y": 0.0}, "lowest_empty_state_shares": {"O": 0.62, "Si": 0.15, "Hf": 0.02, "La": 0.14, "Y": 0.07}, "threshold_shift_V": -0.696, "largest_force_left_eV_per_angstrom": 0.1, "dopants": {"La": {"effective_coordination_number": 5.77, "oxygen_bond_angstrom": 2.437, "share_of_its_oxygens_on_Si": 0.35, "share_of_its_oxygens_on_Hf": 0.7}, "Y": {"effective_coordination_number": 5.24, "oxygen_bond_angstrom": 2.276, "share_of_its_oxygens_on_Si": 0.41, "share_of_its_oxygens_on_Hf": 0.68}}, "Si_O_Si_bridges": 43, "oxygens_on_one_Si": 10, "O_O_bonds": 0}, "structure_from_the_learned_potentials": {"cell_angstrom": [10.5, 10.5, 30.0], "elements": "O O O O O O O O O O Si O O Si O Si O Si Si Si O O Si O Si Si O O O O O O O O O Si Si Si Si O O O O Si Si Si Si O O O O O O Si O Si Si Si O Si Si O O O Si O O O O O O O O O Hf O O Hf O O O O Hf Hf O Hf Hf O O O O O O O Hf Hf Hf O O O Hf O O O O Hf O O O O O Hf Hf O O O O Hf O O O Hf Hf O O Hf Hf O O O Hf O Hf O O Hf Hf O Hf O Hf O O O O O La O O O O La O Y Y La O O O O Y O La Y", "tags": "11111101011001100110110011000111111010000000110010101101010001010100000021221212222211112112111112211221111222121222221121212211222221111121221111111111111111111111", "positions_angstrom": [[2.525, 4.738, 12.616], [5.262, 4.621, 12.987], [9.518, 9.832, 11.285], [0.911, 0.751, 10.541], [5.391, 3.584, 18.399], [9.964, 3.427, 10.527], [4.453, 9.65, 7.094], [10.201, 0.77, 13.639], [8.537, 1.467, 6.645], [3.669, 10.003, 12.319], [3.982, 5.403, 12.435], [7.376, 3.233, 5.332], [0.946, 4.693, 7.334], [1.561, 3.579, 13.174], [5.839, 0.127, 10.932], [6.876, 3.673, 9.256], [5.668, 2.308, 6.857], [7.178, 9.61, 14.323], [0.77, 2.402, 10.546], [7.638, 4.477, 6.373], [7.612, 4.622, 10.319], [6.973, 2.114, 9.724], [7.037, 1.801, 6.118], [3.736, 7.984, 9.153], [9.797, 9.884, 12.908], [10.29, 10.249, 9.91], [4.227, 7.091, 6.746], [0.634, 2.072, 6.926], [2.06, 8.692, 7.228], [4.615, 7.003, 15.978], [2.034, 2.705, 14.432], [4.144, 5.906, 10.882], [8.543, 9.1, 13.55], [0.043, 4.071, 13.36], [0.222, 6.567, 13.822], [10.15, 5.696, 7.358], [3.292, 6.678, 15.098], [1.544, 3.213, 7.664], [5.978, 0.838, 9.505], [6.539, 0.26, 5.741], [0.088, 8.867, 9.06], [5.784, 6.479, 8.723], [7.687, 3.846, 7.871], [4.573, 2.698, 7.983], [5.121, 9.514, 11.882], [4.814, 7.071, 9.956], [0.469, 8.68, 7.478], [9.09, 5.178, 6.233], [5.42, 8.084, 11.084], [5.279, 3.87, 8.898], [0.674, 9.039, 13.366], [10.352, 9.984, 6.702], [1.585, 2.505, 11.949], [0.617, 7.908, 14.608], [9.738, 0.863, 8.832], [9.722, 5.46, 13.228], [5.798, 6.813, 7.116], [9.226, 4.898, 10.276], [4.536, 1.378, 8.939], [9.944, 0.983, 7.232], [3.575, 8.362, 7.564], [9.492, 5.77, 11.625], [6.461, 5.6, 6.287], [2.807, 5.238, 15.69], [6.073, 9.755, 6.957], [5.99, 9.277, 13.251], [9.519, 5.755, 8.851], [6.605, 8.215, 6.805], [3.15, 3.108, 7.323], [6.627, 10.364, 8.373], [1.504, 2.949, 9.251], [10.481, 7.232, 6.961], [4.684, 1.403, 22.85], [10.207, 8.269, 15.846], [1.182, 8.124, 24.24], [1.179, 9.378, 22.657], [10.359, 3.199, 16.293], [6.431, 5.539, 23.139], [7.641, 2.522, 16.804], [1.184, 6.652, 22.852], [6.43, 4.164, 24.61], [8.178, 9.38, 22.657], [9.931, 5.541, 23.14], [4.684, 2.872, 24.241], [6.121, 8.105, 20.074], [0.939, 5.22, 19.593], [8.561, 3.445, 20.567], [2.429, 4.498, 18.259], [8.181, 6.655, 22.85], [2.908, 0.157, 21.022], [8.03, 4.621, 19.107], [1.185, 4.126, 22.66], [1.822, 1.761, 17.834], [6.342, 5.652, 21.027], [4.604, 6.649, 20.463], [1.535, 9.003, 20.631], [3.593, 0.665, 17.313], [2.933, 1.725, 24.667], [2.931, 4.166, 24.618], [9.74, 0.277, 17.518], [7.889, 6.546, 19.936], [9.927, 1.726, 24.667], [2.934, 6.976, 24.668], [4.166, 9.429, 18.263], [5.515, 0.967, 16.823], [1.842, 3.426, 16.582], [10.443, 5.798, 17.98], [6.431, 9.416, 24.615], [8.182, 1.408, 22.841], [4.682, 6.654, 22.848], [4.655, 1.204, 19.265], [9.929, 0.29, 23.14], [0.166, 1.145, 19.022], [6.43, 6.973, 24.667], [9.932, 6.976, 24.666], [4.688, 9.379, 22.655], [4.679, 4.127, 22.659], [2.931, 0.29, 23.14], [3.406, 8.219, 20.648], [7.03, 10.176, 18.628], [1.181, 1.402, 22.857], [4.68, 9.866, 20.252], [4.683, 8.124, 24.239], [8.573, 1.546, 19.55], [2.932, 9.417, 24.609], [8.182, 2.874, 24.236], [6.619, 1.763, 18.494], [3.006, 0.208, 15.498], [8.182, 4.132, 22.654], [6.436, 1.723, 24.664], [8.181, 8.124, 24.241], [9.93, 4.167, 24.611], [6.434, 0.287, 23.139], [3.044, 5.367, 20.913], [7.814, 6.985, 17.964], [4.488, 4.874, 17.217], [8.126, 10.038, 20.345], [6.378, 0.143, 21.118], [1.182, 2.876, 24.244], [4.788, 6.355, 18.537], [2.932, 5.538, 23.144], [9.927, 9.417, 24.612], [8.986, 8.274, 19.945], [9.622, 5.453, 20.911], [8.411, 5.379, 14.156], [10.134, 0.093, 20.896], [4.361, 3.129, 20.495], [1.043, 7.255, 19.796], [3.806, 2.895, 16.438], [3.877, 6.676, 13.526], [6.643, 2.764, 20.475], [5.761, 2.454, 15.178], [6.08, 4.754, 15.913], [10.218, 8.118, 18.008], [2.167, 0.443, 13.586], [8.579, 4.799, 16.859], [2.151, 7.798, 15.123], [0.068, 3.204, 19.745], [1.16, 9.799, 18.887], [6.906, 8.58, 15.529], [9.282, 1.339, 15.759], [7.37, 0.672, 14.647], [6.331, 6.439, 14.224], [5.99, 8.329, 17.583]]}, "structure_after_r2SCAN": {"cell_angstrom": [10.5, 10.5, 30.0], "elements": "O O O O O O O O O O Si O O Si O Si O Si Si Si O O Si O Si Si O O O O O O O O O Si Si Si Si O O O O Si Si Si Si O O O O O O Si O Si Si Si O Si Si O O O Si O O O O O O O O O Hf O O Hf O O O O Hf Hf O Hf Hf O O O O O O O Hf Hf Hf O O O Hf O O O O Hf O O O O O Hf Hf O O O O Hf O O O Hf Hf O O Hf Hf O O O Hf O Hf O O Hf Hf O Hf O Hf O O O O O La O O O O La O Y Y La O O O O Y O La Y", "tags": "11111101011001100110110011000111111010000000110010101101010001010100000021221212222211112112111112211221111222121222221121212211222221111121221111111111111111111111", "positions_angstrom": [[2.529, 4.794, 12.531], [5.251, 4.637, 12.959], [9.384, 9.914, 11.165], [0.91, 0.736, 10.535], [5.591, 3.946, 18.042], [9.933, 3.399, 10.489], [4.453, 9.65, 7.094], [10.229, 0.89, 13.425], [8.537, 1.467, 6.645], [3.61, 9.962, 12.139], [3.999, 5.43, 12.368], [7.376, 3.233, 5.332], [0.946, 4.693, 7.334], [1.558, 3.642, 13.082], [5.851, 0.125, 10.913], [6.876, 3.673, 9.256], [5.668, 2.308, 6.857], [7.189, 9.876, 14.166], [0.75, 2.39, 10.525], [7.638, 4.477, 6.373], [7.618, 4.622, 10.317], [6.974, 2.114, 9.716], [7.037, 1.801, 6.118], [3.736, 7.984, 9.153], [9.759, 10.003, 12.759], [10.282, 10.252, 9.882], [4.227, 7.091, 6.746], [0.634, 2.072, 6.926], [2.06, 8.692, 7.228], [4.674, 7.342, 15.701], [1.999, 2.804, 14.357], [4.173, 5.864, 10.799], [8.502, 9.243, 13.402], [0.022, 4.122, 13.214], [0.431, 6.604, 13.643], [10.15, 5.696, 7.358], [3.352, 6.98, 14.857], [1.544, 3.213, 7.664], [5.978, 0.838, 9.505], [6.539, 0.26, 5.741], [0.088, 8.867, 9.06], [5.784, 6.479, 8.723], [7.687, 3.846, 7.871], [4.573, 2.698, 7.983], [5.092, 9.512, 11.817], [4.82, 7.068, 9.941], [0.469, 8.68, 7.478], [9.09, 5.178, 6.233], [5.456, 8.064, 11.068], [5.279, 3.87, 8.898], [0.626, 9.12, 13.092], [10.352, 9.984, 6.702], [1.619, 2.538, 11.883], [0.677, 8.029, 14.35], [9.738, 0.863, 8.832], [9.82, 5.581, 13.088], [5.798, 6.813, 7.116], [9.234, 4.889, 10.245], [4.536, 1.378, 8.939], [9.944, 0.983, 7.232], [3.575, 8.362, 7.564], [9.584, 5.85, 11.492], [6.461, 5.6, 6.287], [2.829, 5.583, 15.484], [6.073, 9.755, 6.957], [5.946, 9.382, 13.198], [9.519, 5.755, 8.851], [6.605, 8.215, 6.805], [3.15, 3.108, 7.323], [6.627, 10.364, 8.373], [1.504, 2.949, 9.251], [10.481, 7.232, 6.961], [4.864, 1.816, 22.49], [10.235, 8.349, 15.565], [1.362, 8.538, 23.88], [1.359, 9.792, 22.297], [10.483, 3.565, 16.119], [6.61, 5.953, 22.78], [7.782, 2.918, 16.45], [1.364, 7.066, 22.492], [6.61, 4.578, 24.25], [8.358, 9.794, 22.297], [10.111, 5.955, 22.78], [4.863, 3.286, 23.882], [6.269, 8.508, 19.786], [1.166, 5.587, 19.348], [8.749, 3.777, 20.252], [2.678, 4.795, 18.06], [8.361, 7.069, 22.49], [3.066, 0.566, 20.662], [8.226, 4.985, 18.826], [1.365, 4.54, 22.3], [2.021, 2.088, 17.564], [6.51, 6.037, 20.688], [4.775, 7.068, 20.16], [1.702, 9.403, 20.285], [3.79, 1.013, 17.011], [3.113, 2.138, 24.308], [3.111, 4.579, 24.258], [9.912, 0.668, 17.112], [8.105, 6.891, 19.672], [10.107, 2.14, 24.307], [3.113, 7.39, 24.308], [4.329, 9.799, 17.973], [5.675, 1.348, 16.493], [1.969, 3.754, 16.389], [10.694, 6.122, 17.704], [6.611, 9.83, 24.255], [8.362, 1.821, 22.482], [4.862, 7.068, 22.488], [4.844, 1.585, 18.935], [10.109, 0.704, 22.781], [0.317, 1.514, 18.656], [6.61, 7.387, 24.307], [10.111, 7.389, 24.306], [4.868, 9.793, 22.295], [4.859, 4.541, 22.299], [3.111, 0.704, 22.78], [3.567, 8.622, 20.315], [7.196, 10.527, 18.295], [1.36, 1.816, 22.497], [4.859, 10.269, 19.947], [4.863, 8.538, 23.88], [8.74, 1.913, 19.167], [3.112, 9.831, 24.249], [8.361, 3.288, 23.876], [6.789, 2.127, 18.134], [3.2, 0.437, 15.232], [8.362, 4.546, 22.294], [6.616, 2.137, 24.305], [8.361, 8.538, 23.881], [10.11, 4.581, 24.251], [6.614, 0.701, 22.779], [3.205, 5.777, 20.578], [8.028, 7.343, 17.717], [4.609, 5.231, 16.944], [8.303, 10.418, 19.997], [6.569, 0.552, 20.767], [1.361, 3.289, 23.884], [4.976, 6.71, 18.251], [3.112, 5.951, 22.785], [10.106, 9.831, 24.252], [9.168, 8.649, 19.657], [9.827, 5.842, 20.589], [8.485, 5.638, 13.967], [10.309, 0.499, 20.542], [4.565, 3.545, 20.134], [1.231, 7.624, 19.501], [3.946, 3.278, 16.105], [3.923, 6.81, 13.298], [6.838, 3.139, 20.125], [5.897, 2.898, 14.828], [6.213, 5.173, 15.645], [10.398, 8.414, 17.732], [2.199, 0.496, 13.429], [8.758, 5.195, 16.598], [2.237, 8.135, 14.805], [0.254, 3.554, 19.448], [1.27, 10.144, 18.534], [6.994, 8.871, 15.393], [9.385, 1.763, 15.426], [7.417, 0.951, 14.326], [6.404, 6.789, 14.011], [6.137, 8.636, 17.382]]}, "run_times": ["melt and quench of 2 cells with the learned potential PET-MAD, 64 runs (164 atoms): 2,555 to 6,030 s each on 4 vCPUs (AMD EPYC, Intel Xeon).", "r²SCAN relaxation, 128 runs (164 atoms): 91 to 1,056 s each on 16 vCPUs (AMD EPYC, Intel Xeon).", "HSE06 single point, 4 runs (164 atoms): 394 to 1,043 s each on 16 vCPUs (AMD EPYC, Intel Xeon)."]}